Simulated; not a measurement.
{"material": "amorphous HfO₂", "defect": "Se in place of Hf", "method": "These results are calculated by density functional theory, in the hybrid HSE06 unless a key names another functional. The film is modelled by 6 periodic cells, with no surface, which were chosen from 12 for a low energy and a wide gap. First the learned potential PET-MAD-S 1.6 quenched them from the melt at about 70 K/ps, with springs to keep hot anions from pairing. r²SCAN then aged each by keeping whichever of over 100 local disturbances lowered it, and r²SCAN+rVV10 relaxed it to zero stress. Plain r²SCAN then relaxed its atoms once more. Each site is a random Hf atom of a cell. The film only relaxes about the defect, and isn't melted or annealed with it, so an impurity that was there during growth may be bonded otherwise. Our plane-wave PAW DFT code relaxed each charge at fixed volume and spin, first in r²SCAN (500 eV) from distorted starts and from the neighbouring charges' structures, and then in HSE06 (450 eV) from the best of those, at Γ. Spin–orbit coupling and zero-point motion are left out. Charged cells have Kumagai and Oba's correction, and vertical levels that of Gake et al., both in our own code, with the film's dielectric constants from perturbation theory in r²SCAN, at Γ in one to three of its cells.", "known_error": "In our tests, mostly on vacancies, H and main-group guests in oxides and nitrides, a site's thermodynamic level in HSE06 moved by 0.05 eV in VASP at the same structures (root mean square), by 0.2 in a cell four times as large, and by 0.2 with 60% more starts, which moved a mean of six sites by 0.1. Most hardly moved, and a few by 1 eV or more. Those starts moved HSE06's vertical levels by 0.4 eV, and formation energies in both HSE06 and r²SCAN by 0.2, apart from two sites in Si₃N₄. Where we compared them, HSE06's gaps of such cells lay from about 1.5 eV under measured ones (SiO₂ and AlN) to about 1 over (Nb₂O₅), so whether a level near an edge is in a real film's gap isn't settled.", "check_against_measurements": "In HSE06, eleven vertical levels in amorphous oxides were 0.9 eV from measured absorption, photoemission and detrapping energies (root mean square), which misses our bar of 0.6, though an absorption also has the attraction that these leave out. The error in a change was 1.2 eV, against 2.1 for predicting none. HSE06's thermodynamic levels in two silicate glasses failed against redox potentials in melts: under 80% of pairs were in order, and changes were worse than predicting none. A melt compensates each charge and these cells don't, and the errors follow the defect's charge, by about 1 eV for each unit.", "definitions": "A level is the Fermi level at which two relaxed charges are equal in energy, whatever barrier lies between them. A vertical level keeps the atoms of its first charge, and has no attraction between electron and hole. Each method's edges are its own highest filled and lowest empty levels of the same cell with nothing added. They can be tail states, and they and the film's own traps can lie on the miscoordinated atoms that a fast quench leaves. U is the level at which a charge gains an electron less that at which it loses one. It is given only at sites where every carrier is on or beside the defect, and the spin on the Se changes in both steps with no bond between anions made or broken, so its mean needn't be the difference of the mean levels. A carrier counts as spread if under about half of it lies in a sphere of 15 atoms' volume. So small a cell can't hold a shallow, hydrogen-like state. A state with no unpaired electron is spin-restricted. Each method has its own state of each charge, which is the lowest that it found, except that one with a spread carrier has to be 0.7 eV lower to count, and one with a carrier trapped elsewhere 0.5 eV. Charges that weren't tried can be lower, as the film itself can trap further carriers. A bond is any contact within 0.45 Å of the covalent radii's sum that no third atom bridges at over 80°. Formation energies have the Fermi level at the method's own valence edge, and exchange atoms with trigonal Se and hcp Hf. They leave out what the glass itself gained, where undoing the defect shows a gain. If the Se held all the change, its formal valence would be the charge plus 4.", "charges_tried": ["+2", "+1", "0", "−1"], "sites": 5, "further_sites_left_out_as_their_cells_began_to_crystallise_in_the_search": ["site 2 of 6"], "levels": [{"charges": "+2/+1", "above_valence_edge_in_hse06_ev": {"mean": 2.22, "standard_deviation": 0.32, "sites": 5}, "below_conduction_edge_in_hse06_ev": {"mean": 3.44, "standard_deviation": 0.3, "sites": 5}, "above_valence_edge_by_site_in_hse06_ev": [2.54, 2.49, 2.18, 2.11, 1.77], "above_valence_edge_where_all_carriers_are_on_or_beside_the_defect_in_hse06_ev": {"mean": 2.26, "standard_deviation": 0.21, "sites": 3}, "above_valence_edge_in_r2scan_ev": {"mean": 1.23, "standard_deviation": 0.32, "sites": 5}, "notes_on_hse06": ["At 1 of the 5 sites a carrier lies mainly on the film's atoms beyond the defect's first neighbours at charge +2, in a trap that the film has anyway or that the defect made.", "At 1 of the 5 sites the spin changes on the atoms beside the Se, and hardly on the Se itself.", "At 1 of the 5 sites a carrier lies mainly on the film's atoms beyond the defect's first neighbours at charge +2 and +1, in a trap that the film has anyway or that the defect made."]}, {"charges": "+1/0", "above_valence_edge_in_hse06_ev": {"mean": 0.96, "standard_deviation": 0.18, "sites": 5}, "below_conduction_edge_in_hse06_ev": {"mean": 4.7, "standard_deviation": 0.25, "sites": 5}, "above_valence_edge_by_site_in_hse06_ev": [0.87, 0.94, 1.27, 0.79, 0.92], "above_valence_edge_where_all_carriers_are_on_or_beside_the_defect_in_hse06_ev": {"mean": 0.97, "standard_deviation": 0.21, "sites": 4}, "above_valence_edge_in_r2scan_ev": {"mean": 0.29, "standard_deviation": 0.19, "sites": 5}, "notes_on_hse06": ["At 2 of the 5 sites the spin changes on the atoms beside the Se, and hardly on the Se itself.", "At 1 of the 5 sites a carrier lies mainly on the film's atoms beyond the defect's first neighbours at charge +1, in a trap that the film has anyway or that the defect made."]}, {"charges": "0/−1", "above_valence_edge_in_hse06_ev": {"mean": 3.71, "standard_deviation": 0.36, "sites": 5}, "below_conduction_edge_in_hse06_ev": {"mean": 1.94, "standard_deviation": 0.29, "sites": 5}, "above_valence_edge_by_site_in_hse06_ev": [3.88, 4.16, 3.29, 3.83, 3.39], "above_valence_edge_in_r2scan_ev": {"mean": 2.76, "standard_deviation": 0.36, "sites": 5}}, {"charges": "+2/0", "above_valence_edge_in_hse06_ev": {"mean": 1.59, "standard_deviation": 0.18, "sites": 5}, "below_conduction_edge_in_hse06_ev": {"mean": 4.07, "standard_deviation": 0.2, "sites": 5}, "above_valence_edge_by_site_in_hse06_ev": [1.71, 1.72, 1.72, 1.45, 1.34], "above_valence_edge_where_all_carriers_are_on_or_beside_the_defect_in_hse06_ev": {"mean": 1.63, "standard_deviation": 0.16, "sites": 3}, "above_valence_edge_in_r2scan_ev": {"mean": 0.76, "standard_deviation": 0.17, "sites": 5}, "notes_on_hse06": ["At 2 of the 5 sites a carrier lies mainly on the film's atoms beyond the defect's first neighbours at charge +2, in a trap that the film has anyway or that the defect made."]}], "vertical_levels": [{"from_charge": "+2", "to_charge": "+1", "above_valence_edge_in_hse06_ev": {"mean": 4.62, "standard_deviation": 0.36, "sites": 3}, "below_conduction_edge_in_hse06_ev": {"mean": 1.06, "standard_deviation": 0.26, "sites": 3}, "above_valence_edge_by_site_in_hse06_ev": [null, 4.74, 4.22, 4.9, null], "notes_on_hse06": ["At 2 of the 5 sites there is no value, as a carrier lay away from the defect, the orbital nearest the gap wasn't the defect's, the changed state wasn't found on it, or a calculation failed. The mean leaves such sites out."]}, {"from_charge": "+1", "to_charge": "+2", "above_valence_edge_in_hse06_ev": {"mean": 0.13, "standard_deviation": 0.45, "sites": 2}, "below_conduction_edge_in_hse06_ev": {"mean": 5.5, "standard_deviation": 0.57, "sites": 2}, "above_valence_edge_by_site_in_hse06_ev": [null, null, 0.45, -0.19, null], "notes_on_hse06": ["At 3 of the 5 sites there is no value, as a carrier lay away from the defect, the orbital nearest the gap wasn't the defect's, the changed state wasn't found on it, or a calculation failed. The mean leaves such sites out.", "At 1 of the 5 sites it lies within the valence band."]}, {"from_charge": "+1", "to_charge": "0", "above_valence_edge_in_hse06_ev": {"mean": 2.63, "standard_deviation": 0.34, "sites": 4}, "below_conduction_edge_in_hse06_ev": {"mean": 3.03, "standard_deviation": 0.38, "sites": 4}, "above_valence_edge_by_site_in_hse06_ev": [2.22, 2.63, 3.05, 2.63, null], "notes_on_hse06": ["At 1 of the 5 sites there is no value, as a carrier lay away from the defect, the orbital nearest the gap wasn't the defect's, the changed state wasn't found on it, or a calculation failed. The mean leaves such sites out."]}, {"from_charge": "0", "to_charge": "+1", "above_valence_edge_in_hse06_ev": {"mean": -0.08, "sites": 1}, "below_conduction_edge_in_hse06_ev": {"mean": 5.63, "sites": 1}, "above_valence_edge_by_site_in_hse06_ev": [null, null, -0.08, null, null], "notes_on_hse06": ["At 4 of the 5 sites there is no value, as a carrier lay away from the defect, the orbital nearest the gap wasn't the defect's, the changed state wasn't found on it, or a calculation failed. The mean leaves such sites out.", "At 1 of the 5 sites it lies within the valence band."]}, {"from_charge": "0", "to_charge": "−1", "above_valence_edge_in_hse06_ev": {"mean": 5.49, "standard_deviation": 0.11, "sites": 2}, "below_conduction_edge_in_hse06_ev": {"mean": 0.09, "standard_deviation": 0.07, "sites": 2}, "above_valence_edge_by_site_in_hse06_ev": [null, null, 5.41, null, 5.57], "notes_on_hse06": ["At 3 of the 5 sites there is no value, as a carrier lay away from the defect, the orbital nearest the gap wasn't the defect's, the changed state wasn't found on it, or a calculation failed. The mean leaves such sites out."]}, {"from_charge": "−1", "to_charge": "0", "above_valence_edge_in_hse06_ev": {"mean": 1.32, "standard_deviation": 0.41, "sites": 5}, "below_conduction_edge_in_hse06_ev": {"mean": 4.33, "standard_deviation": 0.39, "sites": 5}, "above_valence_edge_by_site_in_hse06_ev": [1.55, 1.9, 1.28, 0.95, 0.92]}], "u_by_charge_in_hse06_ev": {"+1": {"mean": -1.11, "standard_deviation": 0.29, "sites": 2}, "0": {"mean": 2.53, "standard_deviation": 0.72, "sites": 2}}, "states_in_hse06": [{"charge": "+2", "sites_by_where_its_carriers_lie": {"on or beside the defect": 3, "some trapped elsewhere in the film": 2}, "sites_where_it_is_the_lowest_of_the_charges_tried_somewhere_in_the_gap": 5, "sites_by_unpaired_electrons": {"0": 5}, "sites_with_a_new_bond_between_anions": {"O–O": 2}, "the_guests_spin_and_bonds_are_of": "the 3 of these sites with no carrier elsewhere", "bonds_of_the_added_Se": {"O": {"mean_number": 4.7, "mean_length_angstrom": 1.71}}, "formation_energy_in_r2scan_ev": {"mean": 8.02, "standard_deviation": 0.42, "sites": 5}}, {"charge": "+1", "sites_by_where_its_carriers_lie": {"on or beside the defect": 4, "some trapped elsewhere in the film": 1}, "sites_where_it_is_the_lowest_of_the_charges_tried_somewhere_in_the_gap": 0, "sites_by_unpaired_electrons": {"1": 5}, "sites_by_element_with_most_spin": {"O": 4, "Se": 1}, "the_guests_spin_and_bonds_are_of": "the 4 of these sites with no carrier elsewhere", "spin_on_the_added_Se_where_the_state_has_unpaired_electrons": {"mean": 0.14, "standard_deviation": 0.13, "sites": 4}, "bonds_of_the_added_Se": {"O": {"mean_number": 3.8, "mean_length_angstrom": 1.78}}, "formation_energy_in_r2scan_ev": {"mean": 9.25, "standard_deviation": 0.39, "sites": 5}}, {"charge": "0", "sites_by_where_its_carriers_lie": {"on or beside the defect": 5}, "sites_where_it_is_the_lowest_of_the_charges_tried_somewhere_in_the_gap": 5, "sites_by_unpaired_electrons": {"0": 5}, "bonds_of_the_added_Se": {"O": {"mean_number": 3.0, "mean_length_angstrom": 1.73}}, "formation_energy_in_r2scan_ev": {"mean": 9.53, "standard_deviation": 0.49, "sites": 5}}, {"charge": "−1", "sites_by_where_its_carriers_lie": {"on or beside the defect": 5}, "sites_where_it_is_the_lowest_of_the_charges_tried_somewhere_in_the_gap": 5, "sites_by_unpaired_electrons": {"1": 5}, "sites_by_element_with_most_spin": {"Se": 5}, "spin_on_the_added_Se_where_the_state_has_unpaired_electrons": {"mean": 0.58, "standard_deviation": 0.03, "sites": 5}, "bonds_of_the_added_Se": {"O": {"mean_number": 2.4, "mean_length_angstrom": 1.82}}, "formation_energy_in_r2scan_ev": {"mean": 12.3, "standard_deviation": 0.54, "sites": 5}}], "film": {"cells": 6, "atoms_in_a_cell": {"Hf": 36, "O": 72}, "atoms_of_all_its_cells_by_number_of_bonds_in_r2scan": {"Hf": {"5": 4, "6": 77, "7": 113, "8": 20, "9": 2}, "O": {"2": 9, "3": 265, "4": 152, "5": 6}}, "density_in_r2scan_rvv10_g_per_cm3": 9.64, "static_dielectric_constant_in_r2scan": 19.14, "electronic_dielectric_constant_in_r2scan": 4.52, "gap_in_hse06_ev": 5.62, "gap_in_r2scan_ev": 4.49, "cells_found_to_trap_one_hole_stably_with_nothing_added_in_hse06": "6 of 6", "level_of_that_hole_above_valence_edge_in_hse06_ev": {"mean": 1.0, "standard_deviation": 0.14, "sites": 6}, "cells_found_to_trap_one_electron_stably_with_nothing_added_in_hse06": "5 of 5", "level_of_that_electron_above_valence_edge_in_hse06_ev": {"mean": 5.04, "standard_deviation": 0.13, "sites": 5}}, "run_times": ["a batch of r²SCAN relaxations in our DFT code, 145 runs (108 atoms): 16 to 1,103 s each on 16 vCPUs (AMD EPYC, Intel Xeon).", "a batch of HSE06 relaxations in our DFT code, 40 runs (108 atoms): 60 to 862 s each on 16 vCPUs (AMD EPYC).", "a batch of HSE06 single points in our DFT code, 6 runs (108 atoms): 119 to 536 s each on 16 vCPUs (AMD EPYC)."]}